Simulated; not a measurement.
{"formula": "Pb2I3Br", "space_group": "P6_3mc", "property": "effective masses", "method": {"name": "r²SCAN+rVV10 without spin–orbit coupling or phonons, as the bare bands' conductivity masses, averaged over each edge's carriers at 300 K", "program": "The DFT code and BoltzTraP2 26.3.1", "known_error": "Without spin–orbit coupling, masses in compounds of Tl, Pb, Bi, Po or At can be far off, and in our tests on two lead chalcogenides were about four times the measured ones or more."}, "notes": ["A carrier's mass is the harmonic mean over directions.", "The distance to the next band is the least at one k-point, among the states within 0.1 eV of the edge.", "A density-of-states mass gives the effective density of states at 300 K, and can lie under the conductivity mass where a band isn't parabolic.", "Spin–orbit coupling on its heavy atoms can change the masses markedly.", "The remaining notes are on the crystal's structure and ground state.", "Without spin–orbit coupling, the gap in r²SCAN+rVV10 of a halide of Tl or Pb is typically about 10% too narrow.", "With spin–orbit coupling a gap in r²SCAN+rVV10 is usually too narrow, so it needn't be nearer the real one than the gap without."], "structure": {"cell": {"a": 4.531, "c": 27.295}, "sites": [["Pb", "2b", "1/3", "2/3", 0], ["Pb", "2b", "1/3", "2/3", 0.2604], ["I", "2a", 0, 0, 0.0697], ["I", "2b", "1/3", "2/3", 0.4307], ["I", "2b", "1/3", "2/3", 0.6906], ["Br", "2a", 0, 0, 0.3181]], "relaxed_in": "r²SCAN+rVV10", "starting_structure": "a calculated one from the Open Quantum Materials Database"}, "values": {"electron_mass_mₑ": 0.49, "electron_masses_by_direction_mₑ": {"in the ab plane": 0.34, "along c": 5.2}, "electron_density_of_states_mass_mₑ": 0.64, "effective_density_of_conduction_states_at_300_K_per_cm3": 1.3e+19, "conduction_bottom_at": "Γ", "distance_to_the_next_conduction_band_eV": 0.0, "hole_mass_mₑ": 2.9, "hole_masses_by_direction_mₑ": {"in the ab plane": 3.9, "along c": 1.9}, "hole_density_of_states_mass_mₑ": 2.5, "effective_density_of_valence_states_at_300_K_per_cm3": 9.7e+19, "valence_top_at": "Γ", "distance_to_the_next_valence_band_eV": 0.0}, "ground_state": {"method": "r²SCAN+rVV10", "program": "dft", "energy_above_hull_meV_per_atom": 12, "magnetic_order": "none"}, "run_times": {"this_property": ["r²SCAN+rVV10 single point with band energies, 5 runs (12 atoms, 25 k-points): from 10 s (bands at 24 k-points) to 82 s (bands at 320 k-points) on 16 vCPUs (Intel Xeon), summing to 3.3 min.", "r²SCAN+rVV10 single point with band energies (12 atoms, 25 k-points, bands at 20 k-points): 58 s on 4 vCPUs (Intel Xeon).", "BoltzTraP2, band interpolation and Boltzmann transport (12 atoms, 8 bands, 107 irreducible k-points): 12 s on 4 vCPUs (Intel Xeon).", "Together these used 58 vCPU-minutes."]}}